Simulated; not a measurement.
{"formula": "Ge(TeO3)2", "space_group": "P2_1/c", "property": "lattice thermal conductivity", "of": {"temperature_K": 300}, "method": {"name": "the phonons' Boltzmann equation with three-phonon, four-phonon and isotope scattering, and wave-like tunnelling between branches, on forces from r²SCAN", "program": "The DFT code, phono3py 4.13 and FourPhonon 1.3, with our own scripts for the force constants", "known_error": "In our test of r²SCAN near 300 K on 44 crystals that are bonded in three dimensions, it lay typically 13% above single crystals' measured values and 50% above polycrystals', and one in ten was off by a factor of 2."}, "notes": ["The conductivity is a mean over directions, for the perfect lattice as it is at 0 K, whether or not that survives to this temperature.", "The force constants were fitted to the forces in 78 randomly displaced supercells, with Born charges found by perturbation theory with r²SCAN.", "The strongest bonds set the cubic forces' share, which says little of a loosely held atom.", "The carriers' medians are weighted by the heat that each mode carries, and that of the free path needn't be the product of the other two. These medians follow whichever modes still carry the heat, so more scattering can raise them.", "The carriers' speed along a direction is only its part that way, and the figures that name no direction are of the mean.", "Branches are counted from the lowest at each wavevector.", "The phonons' mesh has 385 wavevectors, and a listed mode's share of the heat is that of all its equivalent wavevectors together. The modes nearest Γ also stand for the longer waves that the mesh misses, so their shares, and those of the lowest frequencies, depend on the mesh.", "Tunnelling between branches is in the conductivity, and is left out of the shares of the heat and of the medians.", "The grains' walls are taken to scatter every phonon. The values by axis within one grain have the bulk crystal's tunnelling.", "An element's sites are numbered in the order in which the structure lists them.", "Wavevectors q are in the reciprocal axes of the conventional cell.", "The values leave out spin–orbit coupling.", "The remaining notes are on the crystal's structure and ground state.", "The gap in r²SCAN is typically 20 to 30% too narrow, by our tests."], "values": {"conductivity_W_per_m_K": 7.4, "conductivity_by_axis_W_per_m_K": {"a": 11, "b": 4.6, "c": 7.3}, "principal_conductivities_W_per_m_K": [4.6, 6.3, 11], "isotopically_pure_conductivity_W_per_m_K": 7.5, "conductivity_in_100_nm_grains_W_per_m_K": 4.4, "conductivity_by_axis_within_one_100_nm_grain_W_per_m_K": {"a": 6.6, "b": 2.8, "c": 4.3}, "frequency_below_which_heat_is_carried_in_100_nm_grains_cm-1": {"50%": 59, "90%": 143}, "percent_of_heat_by_the_lowest_three_branches_in_100_nm_grains": 61, "lattice_thermal_diffusivity_mm2_per_s": 3.7, "isochoric_heat_capacity_MJ_per_m3_K": 1.99, "heat_carriers": {"median_free_path_nm": 60, "median_speed_km_per_s": 2.3, "median_lifetime_ps": 22, "percent_of_heat_capacity_that_carries_half_the_heat": 1.3}, "heat_carriers_along_the_best_direction": {"median_speed_km_per_s": 2.0, "median_lifetime_ps": 20, "percent_of_heat_capacity_that_carries_half_the_heat": 0.91}, "heat_carriers_along_the_worst_direction": {"median_speed_km_per_s": 1.3, "median_lifetime_ps": 24, "percent_of_heat_capacity_that_carries_half_the_heat": 0.6}, "frequency_below_which_heat_is_carried_cm-1": {"50%": 45, "90%": 103}, "percent_of_heat_by_frequency_cm-1": {"0 to 20": 13, "20 to 40": 28, "40 to 60": 25, "60 to 80": 16, "80 to 100": 7, "100 to 120": 4, "120 to 140": 1, "140 to 160": 1, "160 to 180": 0, "180 to 200": 1, "over 200": 5}, "percent_of_heat_by_branch": {"1": 26, "2": 23, "3": 25, "4": 6, "5": 5, "6": 4, "7 to 54": 12}, "modes_that_carry_the_most_heat": [{"branch": 3, "at": "q = (1/11, 0, −1/5)", "equivalent_wavevectors": 2, "frequency_cm-1": 32, "speed_km_per_s": 4.7, "lifetime_ps": 63, "percent_of_heat": 3.0}, {"branch": 3, "at": "q = (1/11, 0, 0)", "equivalent_wavevectors": 2, "frequency_cm-1": 34, "speed_km_per_s": 5.0, "lifetime_ps": 58, "percent_of_heat": 2.8}, {"branch": 3, "at": "q = (1/11, 1/7, −1/5)", "equivalent_wavevectors": 4, "frequency_cm-1": 37, "speed_km_per_s": 4.0, "lifetime_ps": 37, "percent_of_heat": 2.1}, {"branch": 3, "at": "q = (1/11, 1/7, 0)", "equivalent_wavevectors": 4, "frequency_cm-1": 41, "speed_km_per_s": 4.3, "lifetime_ps": 30, "percent_of_heat": 1.9}, {"branch": 1, "at": "q = (1/11, 1/7, −1/5)", "equivalent_wavevectors": 4, "frequency_cm-1": 17, "speed_km_per_s": 2.2, "lifetime_ps": 99, "percent_of_heat": 1.7}, {"branch": 1, "at": "q = (1/11, 1/7, 0)", "equivalent_wavevectors": 4, "frequency_cm-1": 17, "speed_km_per_s": 2.2, "lifetime_ps": 98, "percent_of_heat": 1.6}, {"branch": 3, "at": "q = (0, 1/7, 0)", "equivalent_wavevectors": 2, "frequency_cm-1": 20, "speed_km_per_s": 2.9, "lifetime_ps": 110, "percent_of_heat": 1.6}, {"branch": 1, "at": "q = (1/11, 0, 0)", "equivalent_wavevectors": 2, "frequency_cm-1": 17, "speed_km_per_s": 2.4, "lifetime_ps": 120, "percent_of_heat": 1.4}], "heat_capacity_weighted_anharmonic_linewidth_percent_of_frequency": 1.3, "cubic_forces_at_classical_thermal_displacements_percent_of_harmonic": 14, "four_phonon_percent_of_heat_carrying_phonons_scattering": 6, "tunnelling_percent_of_conductivity": 3}, "structure": {"cell": {"a": 5.249, "b": 7.129, "c": 8.955, "beta": 124.51}, "sites": [["Ge", "2a", 0, 0, 0], ["Te", "4e", 0.3, 0.1565, 0.7804], ["O", "4e", 0.1867, 0.0877, 0.2383], ["O", "4e", 0.2742, 0.7076, 0.588], ["O", "4e", 0.2882, 0.1477, 0.9887]], "relaxed_in": "r²SCAN", "starting_structure": "a measured one from the Crystallography Open Database"}, "ground_state": {"method": "r²SCAN", "program": "dft", "energy_above_hull_meV_per_atom": 0, "magnetic_order": "none"}, "notes_on_the_results": {"notes": ["The direction of the lowest principal value lies along b.", "The conductivity would be 7% higher without four-phonon scattering, and 1% lower in the relaxation-time approximation.", "Our own correction for the longest sound waves, which phono3py's mesh samples poorly, gives 13% of the conductivity.", "Tunnelling isn't calculated again for the mean values without four-phonon scattering, with one isotope of each element and in grains, but is held at 0.20 W/(m K).", "By the fitted force constants, the lowest optical mode at Γ is 63 cm⁻¹, with 73% of its kinetic energy on Te and 27% on O (13% on O2 and 12% on O1); and the lowest mode of the waves that double the cell, at q = (0, 1/2, 1/2), is 34 cm⁻¹, with 53% of its kinetic energy on Te, 24% on Ge and 23% on O. Under 40 cm⁻¹ the fit can be off by tens of cm⁻¹, and can hide a weak instability.", "A separate calculation of its harmonic spectrum, by frozen waves, found no imaginary mode at its own wavevectors."]}, "run_times": {"this_property": ["Drawing of randomly displaced supercells: 2 s on 4 vCPUs (AMD EPYC).", "r²SCAN single point, 78 runs: from 8 s (90 atoms, 2 k-points) to 39 s (90 atoms, 2×2×2 k-mesh) on 16 vCPUs (AMD EPYC), summing to 18 min.", "r²SCAN single point, 4 runs (54 atoms, 4 k-points): 15 to 17 s each on 4 vCPUs (AMD EPYC), summing to 64 s.", "r²SCAN DFPT permittivity and Born charges with their ground state (18 atoms, 36 k-points, further k-points of its own for the field's response): 12 s on 16 vCPUs (AMD EPYC).", "phono3py and FourPhonon, phonon Boltzmann transport with three-phonon scattering and randomly sampled four-phonon processes, after a fit of force constants to given forces (18 atoms, 385 three-phonon q-points): 5.0 min on 16 vCPUs (AMD EPYC).", "Together these used 6.2 vCPU-hours."]}}